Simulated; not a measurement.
{"material": "P6₃/mmc Ti(10-11) on Fm-3m Ir(110)", "family": "joints between two conductors", "design": {"substrate": "Ir", "film": "Ti", "fit": 1}, "method": "One abrupt interface between two stoichiometric slabs in vacuum, at 0 K, with the film strained to the substrate. Each crystal was relaxed beforehand in r²SCAN+rVV10 in VASP. The learned potential PET-MAD ranked its faces and endings, and with D3 chose the arrangement, and but for a ferromagnet set the film's thinning and inner displacements and each slab's far face, which DFT holds as they are. r²SCAN+rVV10 in our DFT code (PAW, 480 eV, dipole correction) relaxed up to 6 Å on each side of the interface, and the same atoms of each slab alone, for up to three pairs of endings. The values are those of the pair with the highest work of separation less what its two cuts cost in the potential.", "check_against_measurements": {"summary": "The works were compared with published values for 30 pairs. The 6 pairs of solid elements, whose values rest on estimated surface energies, were 0.27 J/m² off (root mean square), but the 24 of a metal on a carbide, nitride or boride, mostly measured as liquid drops and then raised by 28% (the median by which the solid metals' calculated surface energies exceed their liquids' measured surface tensions), were 1.3 J/m² too high on average, and their differences hardly beat predicting none (1.15 against 1.26 J/m²). The work functions of 41 faces, nearly all of elements, were 0.31 eV off, and 0.11 eV too low on average. Works between other compounds, and the distance, are unchecked. About a fifth of the library was added after this comparison: most of its magnets, ordered alloys and semimetals, every crystal of over 24 atoms, and those with Pr, Nd or a noble gas.", "properties": {"work of separation": {"bar": "missed, with an error in a change of 1.18 J/m², against a bar of 0.45 and 1.44 for predicting no change", "least_change_taken_as_resolved": "1.45 J/m²"}, "contact potential": {"bar": "missed, with an error in a change of 0.41 eV, against a bar of 0.30 and 0.82 for predicting no change", "least_change_taken_as_resolved": "0.45 eV"}}}, "warnings": ["Nothing tests whether the two crystals would react, or whether this interface could be grown. Other faces, endings or oxygen contents can give very different values."], "substrate": {"formula": "Ir", "space_group": "Fm-3m", "lattice_lengths_A": [3.833, 3.833, 3.833], "face": "(110)", "cells_in_the_ending": 1, "outer_planes_before_relaxing": "Ir, Ir at 1.4 Å, Ir at 2.7 Å", "bare_work_function_eV": 5.06}, "film": {"formula": "Ti", "space_group": "P6_3/mmc", "lattice_lengths_A": [2.93, 2.93, 4.638], "face": "(10-11)", "cells_in_the_ending": 1, "outer_planes_before_relaxing": "Ti, Ti at 0.4 Å, Ti at 2.2 Å, Ti at 2.6 Å", "bare_work_function_eV": 4.04}, "fit": "4 cells of Ti(10-11) on 6 of Ir(110), with [11-2-3] along [1-10], in 62.3 Å² and 102 atoms; the film is strained by +2.6% and −1.9% in the plane and −0.5% along its normal", "values": {"work_of_separation_J_per_m2": 6.78, "shortest_distance_across_A": 2.38, "contact_potential_eV": -1.03}, "standard_errors": {}, "definitions": {"work_of_separation_J_per_m2": "The energy to part the interface into two relaxed slabs, with the film still strained.", "shortest_distance_across_A": "The shortest distance between an atom of the substrate and one of the film.", "contact_potential_eV": "The film's work function less the substrate's, on the bare faces that join."}, "search": ["the learned potential PET-MAD, with D3's dispersion, relaxed 32 placings, and has a work of separation of 6.78 J/m² for this one", "Ti ends, before relaxing and in one cell of its face, in Ti, Ti at 0.4 Å, Ti at 2.2 Å, Ti at 2.6 Å"], "other_endings": [], "bonding": "shortest distance across 2.38 Å (Ti–Ir, the film's atom first); contacts within 1.17 times their covalent radii and 0.7 Å of both atoms' shortest: Ti–Ir 44.9 per nm² at 2.38–3.09 Å", "structure": {"cell_A": [[-5.42, 0.0, 0.0], [-2.71, -11.498, 0.0], [0.0, 0.0, 38.4]], "symbols": "Ir Ir Ir Ir Ir Ir Ir Ir Ir Ir Ir Ir Ir Ir Ir Ir Ir Ir Ir Ir Ir Ir Ir Ir Ir Ir Ir Ir Ir Ir Ir Ir Ir Ir Ir Ir Ir Ir Ir Ir Ir Ir Ir Ir Ir Ir Ir Ir Ir Ir Ir Ir Ir Ir Ti Ti Ti Ti Ti Ti Ti Ti Ti Ti Ti Ti Ti Ti Ti Ti Ti Ti Ti Ti Ti Ti Ti Ti Ti Ti Ti Ti Ti Ti Ti Ti Ti Ti Ti Ti Ti Ti Ti Ti Ti Ti Ti Ti Ti Ti Ti Ti", "substrate_atoms": 54, "positions_from_the_learned_potential_A": [[-5.42, -7.67, 7.37], [-4.06, -5.75, 8.57], [-5.42, -7.67, 9.97], [-4.06, -5.75, 11.34], [-5.42, -7.67, 12.67], [-4.06, -5.76, 14.01], [-5.42, -7.67, 15.4], [-4.08, -5.73, 16.75], [-5.37, -7.68, 18.12], [-5.42, -3.83, 7.37], [-4.06, -1.92, 8.57], [-5.42, -3.83, 9.97], [-4.06, -1.92, 11.34], [-5.42, -3.83, 12.67], [-4.06, -1.92, 14.05], [-5.43, -3.84, 15.38], [-4.08, -1.92, 16.74], [-5.38, -3.8, 18.08], [-2.71, -7.67, 7.37], [-6.77, -5.75, 8.57], [-2.71, -7.67, 9.97], [-6.77, -5.75, 11.34], [-2.71, -7.67, 12.67], [-1.36, -5.75, 14.06], [-2.71, -7.67, 15.45], [-1.36, -5.75, 16.8], [-2.73, -7.65, 18.23], [-2.71, -3.83, 7.37], [-1.35, -1.92, 8.57], [-2.71, -3.83, 9.97], [-1.35, -1.92, 11.34], [-2.71, -3.83, 12.67], [-1.35, -1.91, 14.02], [-2.71, -3.84, 15.39], [-1.36, -1.91, 16.75], [-2.68, -3.8, 18.11], [-2.71, -0.0, 7.37], [-4.06, -9.58, 8.57], [-2.71, -0.0, 9.97], [-4.06, -9.58, 11.34], [-5.42, -11.5, 12.67], [-4.07, -9.58, 14.03], [-5.42, -11.49, 15.39], [-4.05, -9.6, 16.79], [-2.75, -0.04, 18.12], [-5.42, -0.0, 7.37], [-6.77, -9.58, 8.57], [-5.42, -0.0, 9.97], [-6.77, -9.58, 11.34], [-2.71, -11.5, 12.67], [-6.78, -9.58, 14.01], [-8.12, -11.49, 15.42], [-6.75, -9.57, 16.72], [-0.02, -0.02, 18.16], [-3.57, -0.08, 31.03], [-0.9, -0.91, 30.63], [-7.7, -10.42, 29.01], [-5.04, -11.29, 28.56], [-0.42, -0.73, 26.76], [-3.15, -1.57, 26.37], [-4.63, -11.14, 24.55], [-4.63, -0.43, 24.05], [-2.71, -1.57, 22.29], [-3.44, -10.87, 21.92], [-4.0, -0.41, 20.31], [-1.33, -1.69, 19.51], [-2.9, -2.96, 31.03], [-5.64, -3.78, 30.63], [-4.32, -1.79, 29.01], [-1.65, -2.66, 28.56], [-5.16, -3.6, 26.76], [-2.47, -4.44, 26.37], [-1.25, -2.51, 24.55], [-3.97, -3.35, 24.22], [-2.2, -4.44, 22.45], [-5.52, -2.36, 22.07], [-3.94, -3.12, 20.13], [-1.16, -4.42, 20.08], [-2.22, -5.83, 31.03], [-4.96, -6.66, 30.63], [-3.64, -4.67, 29.01], [-6.39, -5.54, 28.56], [-4.48, -6.48, 26.76], [-1.8, -7.32, 26.37], [-5.99, -5.39, 24.55], [-3.35, -6.29, 24.24], [-6.79, -7.11, 22.64], [-4.8, -5.23, 22.02], [-3.87, -5.8, 19.4], [-6.42, -7.14, 20.18], [-6.96, -8.71, 31.03], [-4.29, -9.53, 30.63], [-2.96, -7.54, 29.01], [-5.72, -8.41, 28.56], [-3.8, -9.35, 26.76], [-6.54, -10.19, 26.37], [-5.31, -8.26, 24.55], [-2.64, -9.17, 24.12], [-6.07, -9.79, 22.14], [-3.81, -8.0, 21.64], [-7.22, -9.55, 19.45], [-4.53, -9.73, 19.51]], "relaxed_positions_A": [[-5.42, -7.67, 7.37], [-4.06, -5.75, 8.57], [-5.42, -7.67, 9.97], [-4.06, -5.75, 11.34], [-5.42, -7.67, 12.67], [-4.06, -5.76, 14.02], [-5.41, -7.68, 15.4], [-4.08, -5.74, 16.77], [-5.37, -7.68, 18.11], [-5.42, -3.83, 7.37], [-4.06, -1.92, 8.57], [-5.42, -3.83, 9.97], [-4.06, -1.92, 11.34], [-5.42, -3.83, 12.67], [-4.06, -1.92, 14.05], [-5.42, -3.84, 15.38], [-4.08, -1.92, 16.73], [-5.4, -3.81, 18.06], [-2.71, -7.67, 7.37], [-6.77, -5.75, 8.57], [-2.71, -7.67, 9.97], [-6.77, -5.75, 11.34], [-2.71, -7.67, 12.67], [-1.35, -5.76, 14.05], [-2.71, -7.67, 15.43], [-1.36, -5.76, 16.77], [-2.72, -7.64, 18.19], [-2.71, -3.83, 7.37], [-1.35, -1.92, 8.57], [-2.71, -3.83, 9.97], [-1.35, -1.92, 11.34], [-2.71, -3.83, 12.67], [-1.35, -1.91, 14.02], [-2.71, -3.84, 15.39], [-1.36, -1.91, 16.76], [-2.68, -3.81, 18.1], [-2.71, -0.0, 7.37], [-4.06, -9.58, 8.57], [-2.71, -0.0, 9.97], [-4.06, -9.58, 11.34], [-5.42, -11.5, 12.67], [-4.06, -9.58, 14.03], [-5.41, -11.49, 15.39], [-4.04, -9.6, 16.77], [-2.75, -0.05, 18.11], [-5.42, -0.0, 7.37], [-6.77, -9.58, 8.57], [-5.42, -0.0, 9.97], [-6.77, -9.58, 11.34], [-2.71, -11.5, 12.67], [-6.78, -9.58, 14.02], [-8.12, -11.49, 15.41], [-6.74, -9.58, 16.73], [-0.02, -0.03, 18.16], [-3.62, -0.06, 31.1], [-0.95, -0.88, 30.69], [-7.75, -10.39, 29.07], [-5.09, -11.26, 28.63], [-0.46, -0.71, 26.83], [-3.2, -1.54, 26.43], [-4.68, -11.11, 24.61], [-4.67, -0.43, 24.08], [-2.72, -1.54, 22.31], [-3.45, -10.82, 21.93], [-3.99, -0.38, 20.32], [-1.33, -1.69, 19.54], [-2.94, -2.94, 31.1], [-5.69, -3.76, 30.69], [-4.36, -1.77, 29.07], [-1.7, -2.64, 28.63], [-5.21, -3.58, 26.83], [-2.52, -4.42, 26.43], [-1.3, -2.49, 24.61], [-4.05, -3.32, 24.25], [-2.17, -4.36, 22.51], [-5.54, -2.35, 22.1], [-3.95, -3.09, 20.13], [-1.15, -4.43, 20.09], [-2.27, -5.81, 31.1], [-5.01, -6.63, 30.69], [-3.69, -4.65, 29.07], [-6.44, -5.51, 28.63], [-4.53, -6.45, 26.83], [-1.85, -7.29, 26.43], [-6.04, -5.36, 24.61], [-3.39, -6.19, 24.32], [-6.9, -7.06, 22.66], [-4.75, -5.3, 22.02], [-3.84, -5.81, 19.45], [-6.36, -7.13, 20.2], [-7.01, -8.68, 31.1], [-4.33, -9.51, 30.69], [-3.01, -7.52, 29.07], [-5.76, -8.39, 28.63], [-3.85, -9.33, 26.83], [-6.59, -10.17, 26.43], [-5.36, -8.24, 24.61], [-2.65, -9.14, 24.19], [-6.13, -9.77, 22.21], [-3.84, -8.03, 21.56], [-7.28, -9.53, 19.49], [-4.57, -9.73, 19.51]], "largest_force_eV_per_A": 0.059}, "run_times": ["structure search with the learned potential PET-MAD and D3 (102 atoms): 222 s on 16 vCPUs (AMD EPYC).", "r²SCAN+rVV10 relaxation of a slab in our DFT code, 3 runs (48 to 102 atoms): 39 to 458 s each on 16 vCPUs (AMD EPYC).", "r²SCAN+rVV10 single point of a slab in our DFT code, 3 runs (48 to 102 atoms): 53 to 673 s each on 16 vCPUs (AMD EPYC, Intel Xeon)."]}